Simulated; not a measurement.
{"formula": "PtSe", "space_group": "P4_2/mmc", "property": "relaxed structure and formation energy", "method": {"name": "r²SCAN", "program": "our DFT code", "known_error": "On compounds other than oxides and halides in our tests, it missed measured formation enthalpies by 0.06 eV per atom and volumes by 1.6% on average. Its competing phases and elements may have used any of our builds. Put on one zero, their energies agreed within 0.13 meV per atom in nine of ten, but about one magnetic run in fifty ended in another state."}, "notes": ["A learned potential took the relaxation's first steps, and DFT finished it. No distortion of lower symmetry was looked for, except any that an order of spins or orbitals brings, so the crystal may be unstable against one.", "The values with spin–orbit coupling rest on a further run, with no atom moved. All the others leave it out. In our tests on six compounds, our DFT code and VASP differed by 0.01 eV per atom on average in the coupling's effect on the formation energy.", "The hull is built from a list of measured and predicted phases of these elements, in the same method. Most of those were relaxed by a learned potential and then loosely by DFT, which in a few left the potential's cell as it was.", "In our tests the cohesive energies of 22 transition metals missed by 0.4 eV per atom on average, and a compound carries its elements' errors in proportion.", "The formation energy is relative to fcc Pt and trigonal Se.", "Its two gaps alone don't show whether spin–orbit coupling has inverted the bands."], "caution": "Some of these results are doubtful; see the notes after them.", "values": {"formation_energy_eV_per_atom": -0.378, "energy_above_hull_meV_per_atom": 17, "cohesive_energy_eV_per_atom": 4.48, "band_gap_eV": 0.2, "gap_is_direct": false, "least_direct_gap_eV": 0.35, "density_g_per_cm3": 10.51, "volume_Å3_per_atom": 21.65, "magnetic_order": "none", "formation_energy_with_spin_orbit_eV_per_atom": -0.342, "band_gap_with_spin_orbit_eV": 0.29, "least_direct_gap_with_spin_orbit_eV": 0.29, "dimensions_of_bonding": 3, "is_polar": false, "nearest_neighbours_Å": {"Pt–Se": 2.44}, "neighbours": {"Pt": "4 Se at 2.44 Å [PtSe₄ square, angles 82 to 98°]", "Se": "4 Pt at 2.44 Å"}, "shortest_distances_of_other_pairs_Å": {"Pt–Pt": 3.67}, "lowest_mixture_of_other_formulas": [{"formula": "Pt5Se4", "space_group": "P2_1/c", "share_of_atoms": 0.75, "formation_energy_eV_per_atom": -0.375, "structure_is_from": "the Materials Project"}, {"formula": "PtSe2", "space_group": "P-3m1", "share_of_atoms": 0.25, "formation_energy_eV_per_atom": -0.458, "structure_is_from": "the Materials Project"}], "energy_above_that_mixture_meV_per_atom": 17}, "structure": {"cell": {"a": 3.669, "c": 6.432}, "sites": [["Pt", "2c", 0, 0.5, 0], ["Se", "2e", 0, 0, 0.25]], "relaxed_in": "r²SCAN", "before_relaxation": {"source": "a calculated one, made by putting other elements into a structure from the Materials Project or the Crystallography Open Database and relaxing it with the learned potential PET-OMat", "space_group": "P4_2/mmc", "cell": {"a": 3.714, "c": 6.455}, "sites": [["Pt", "2c", 0, 0.5, 0], ["Se", "2e", 0, 0, 0.25]]}}, "notes_on_the_results": {"notes": ["With a gap as narrow as this crystal's, r²SCAN can put the wrong valley lowest, as it does in Ge.", "Through its 4 Se, Pt shares edges with 2 Pt, and corners with 8 Pt (Pt–Se–Pt 116°).", "Another structure of this formula, one built by analogy with a form of PdSe, in space group P4_2/m, lies 1 meV per atom below the crystal, which counts as a tie, and its volume is about 8% smaller.", "The relaxed crystal is itself among the listed phases, one built by analogy with a form of PtS.", "No moments survive from a start with parallel spins.", "The band gap is indirect, from X to M. The least direct gap lies at M.", "In r²SCAN, a gap as narrow as this crystal's is often half the real one, or less."]}, "run_times": {"relaxation_and_ground_state": ["Our DFT code, r²SCAN single point, 6 runs (4 atoms): from 3 s (128 k-points) to 5 s (128 k-points, spin-polarised, light settings) on 4 vCPUs (AMD EPYC), summing to 26 s.", "Our DFT code, r²SCAN relaxation (4 atoms, 192 k-points, 5 steps): 5 s on 4 vCPUs (AMD EPYC).", "Our DFT code, r²SCAN single point with band energies, 2 runs (4 atoms, 294 k-points): 4 s (bands at 7 k-points) and 8 s (bands at 150 k-points) on 4 vCPUs (AMD EPYC).", "Our DFT code, r²SCAN+SOC single point with band energies (4 atoms, 128 k-points, bands at 11 k-points): 5 s on 4 vCPUs (AMD EPYC).", "Our DFT code, r²SCAN+SOC single point with band energies (4 atoms, 128 k-points, with a search for the band edges over many further k-points): 4 s on 16 vCPUs (AMD EPYC).", "Together these used 4.3 vCPU-minutes."]}}